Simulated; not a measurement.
{"formula": "Sc2RhIrAl4", "space_group": "Amm2", "property": "relaxed structure and formation energy", "method": {"name": "r²SCAN", "program": "dft", "known_error": "On alloys and other crystals with few anions or none in our tests, it missed measured formation enthalpies by 0.05 eV per atom and volumes by 1.5% on average. Its competing phases and elements may have used any of our builds. Put on one zero, their energies agreed within 0.13 meV per atom in nine of ten, but about one magnetic run in fifty ended in another state."}, "notes": ["A learned potential took the relaxation's first steps, and DFT finished it. No distortion of lower symmetry was looked for, except any that an order of spins or orbitals brings, so the crystal may be unstable against one.", "The values with spin–orbit coupling rest on a further run, with no atom moved. All the others leave it out.", "The hull is built from a list of measured and predicted phases of these elements, in the same method. Most of those were relaxed by a learned potential and then loosely by DFT, which in a few left the potential's cell as it was.", "In our tests the cohesive energies of 22 transition metals missed by 0.4 eV per atom on average, and a compound carries its elements' errors in proportion.", "The states at the Fermi level are averaged over about 0.1 eV.", "A label such as Sc1 counts that element's sites, in the structure's order.", "The formation energy is relative to hcp Sc (ferromagnetic in r²SCAN, unlike the real metal; the moments lower that metal by about 40 meV per Sc atom), fcc Rh, fcc Ir and fcc Al.", "Our list of phases has no other structure of this formula, so none was compared."], "structure": {"cell": {"a": 6.979, "b": 4.119, "c": 9.525}, "sites": [["Sc", "2a", 0, 0, 0], ["Sc", "2b", 0.5, 0, 0.1387], ["Rh", "2a", 0, 0, 0.2789], ["Ir", "2b", 0.5, 0, 0.8559], ["Al", "4c", 0.1964, 0, 0.714], ["Al", "4c", 0.3022, 0, 0.4216]], "relaxed_in": "r²SCAN", "before_relaxation": {"source": "a calculated one from the Open Quantum Materials Database", "space_group": "Amm2", "cell": {"a": 6.935, "b": 4.153, "c": 9.588}, "sites": [["Sc", "2a", 0, 0, 0], ["Sc", "2b", 0.5, 0, 0.1419], ["Rh", "2a", 0, 0, 0.2793], ["Ir", "2b", 0.5, 0, 0.8588], ["Al", "4c", 0.1969, 0, 0.7126], ["Al", "4c", 0.3016, 0, 0.4264]]}}, "values": {"formation_energy_eV_per_atom": -0.883, "energy_above_hull_meV_per_atom": 70, "cohesive_energy_eV_per_atom": 5.26, "band_gap_eV": 0.0, "states_at_fermi_level_per_eV_per_atom": 0.58, "unenhanced_sommerfeld_coefficient_mJ_per_K2_per_mol_of_atoms": 1.36, "density_g_per_cm3": 5.98, "volume_Å3_per_atom": 17.11, "magnetic_order": "none", "formation_energy_with_spin_orbit_eV_per_atom": -0.881, "band_gap_with_spin_orbit_eV": 0.0, "states_at_fermi_level_with_spin_orbit_per_eV_per_atom": 0.57, "dimensions_of_bonding": 3, "is_polar": true, "nearest_neighbours_Å": {"Ir–Al": 2.51, "Rh–Al": 2.51, "Sc–Rh": 2.66, "Sc–Ir": 2.69}, "neighbours": {"Sc1": "3 Rh (1 at 2.66 and 2 at 2.95 Å) and 10 Al (4 at 3.04, 2 at 3.05 and 4 at 3.21 Å)", "Sc2": "3 Ir (1 at 2.69 and 2 at 2.92 Å) and 10 Al (2 at 3.03, 4 at 3.04 and 4 at 3.23 Å)", "Rh": "6 Al (2 at 2.51 and 4 at 2.55 Å) and 3 Sc (1 at 2.66 and 2 at 2.95 Å)", "Ir": "6 Al (2 at 2.51 and 4 at 2.56 Å) and 3 Sc (1 at 2.69 and 2 at 2.92 Å)", "Al1": "1 Ir at 2.51 Å, 2 Rh at 2.55 Å, 4 Al (1 at 2.74, 1 at 2.88 and 2 at 2.95 Å) and 5 Sc (2 at 3.04, 1 at 3.05 and 2 at 3.21 Å)", "Al2": "1 Rh at 2.51 Å, 2 Ir at 2.56 Å, 4 Al (1 at 2.76, 1 at 2.88 and 2 at 2.95 Å) and 5 Sc (1 at 3.03, 2 at 3.04 and 2 at 3.23 Å)"}, "shortest_distances_of_other_pairs_Å": {"Sc–Sc": 3.73}, "lowest_mixture_of_other_formulas": [{"formula": "Sc6Ir5Al7", "space_group": "P6_3/mcm", "share_of_atoms": 0.45, "formation_energy_eV_per_atom": -1.045, "structure_is_from": "OQMD"}, {"formula": "Sc2Rh3Al9", "space_group": "C2/c", "share_of_atoms": 0.438, "formation_energy_eV_per_atom": -0.859, "structure_is_from": "Alexandria"}, {"formula": "Sc6Rh5Al7", "space_group": "P6_3/mcm", "share_of_atoms": 0.113, "formation_energy_eV_per_atom": -0.96, "structure_is_by_analogy": true}], "energy_above_that_mixture_meV_per_atom": 70}, "notes_on_the_results": {"notes": ["No lower state came from starting with parallel or opposed spins."]}, "run_times": {"relaxation_and_ground_state": ["The learned potential PET-MAD, first guess at the structure, which DFT may not use (8 atoms): 17 s on 4 vCPUs (AMD EPYC).", "r²SCAN single point, 9 runs (8 atoms): from 9 s (240 k-points, light settings) to 26 s (800 k-points) on 4 vCPUs (AMD EPYC), summing to 2.1 min.", "r²SCAN single point, 4 runs (16 atoms, spin-polarised, light settings): from 13 s to 23 s (both of those: 120 k-points) on 16 vCPUs (AMD EPYC), summing to 70 s.", "r²SCAN relaxation (8 atoms, 288 k-points, 6 steps): 12 s on 16 vCPUs (AMD EPYC).", "r²SCAN single point with band energies (8 atoms, 320 k-points, bands at 286 k-points): 12 s on 16 vCPUs (AMD EPYC).", "r²SCAN single point with density of states (8 atoms, 144 k-points, 1,152-point k-mesh for the density of states): 17 s on 4 vCPUs (AMD EPYC).", "r²SCAN+SOC single point with density of states (8 atoms, 144 k-points, 1,152-point k-mesh for the density of states): 30 s on 16 vCPUs (AMD EPYC).", "Together these used 44 vCPU-minutes."]}}